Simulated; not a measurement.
{"formula": "ZrSnO4", "space_group": "I-4m2", "property": "band gap", "method": {"name": "HSE06, without phonons or spin–orbit coupling, but for the values that name the coupling", "program": "dft"}, "notes": ["The change that spin–orbit coupling makes to the gap is from HSE06 made self-consistent with it.", "Coordinates of k are in the reciprocal axes of the conventional cell."], "caution": "The crystal's structure or ground state is in some doubt; see the notes after the results.", "structure": {"cell": {"a": 3.969, "c": 10.718}, "sites": [["Zr", "2a", 0, 0, 0], ["Sn", "2c", 0, 0.5, 0.25], ["O", "4e", 0, 0, 0.2027], ["O", "4f", 0, 0.5, 0.0541]], "relaxed_in": "r²SCAN", "starting_structure": "a calculated one from the Alexandria database"}, "values": {"band_gap_eV": 4.95, "gap_type": "indirect", "valence_top_at": "zone-boundary point k = (0.5, 0.5, 0.5)", "conduction_bottom_at": "Γ", "least_direct_gap_eV": 5.28, "least_direct_gap_at": "Γ", "band_gap_with_spin_orbit_eV": 4.95, "least_direct_gap_with_spin_orbit_eV": 5.28}, "ground_state": {"method": "r²SCAN", "program": "dft", "energy_above_hull_meV_per_atom": 86, "band_gap_eV": 3.92, "band_gap_with_spin_orbit_eV": 3.92, "magnetic_order": "none"}, "notes_on_the_results": {"notes": ["The remaining notes are on the crystal's structure and ground state.", "Another structure of this formula, one from Alexandria in space group Cmmm, lies 44 meV per atom below the crystal."], "on_the_method": {"known_error": "In our tests on crystals other than halides to which it gave 4 to 6 eV, HSE06 missed 14 measured band gaps by 0.4 eV on average, nearly always too narrow, and 28 edges of absorption by as much, either way."}}, "run_times": {"this_property": ["HSE06 single point with band energies, 2 runs (6 atoms, 75 k-points): 9 s (bands at 1 k-point) and 11 s (bands at 5 k-points) on 16 vCPUs (AMD EPYC).", "HSE06+SOC single point with band energies (6 atoms, 75 k-points, bands at 1 k-point): 48 s on 16 vCPUs (AMD EPYC).", "Together these used 18 vCPU-minutes."]}}